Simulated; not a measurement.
{"material": "amorphous SiO₂/largely crystalline HfO₂ with an oxide layer of In", "family": "dipole layers between amorphous silica and largely crystalline hafnia", "design": {"dopant": "In", "codopant": null, "share": 50}, "added_cations_1e14_per_cm2": {"In": 7.26}, "method": "Learned potentials made this structure. NEP89 quenched the two films, and PET-MAD relaxed them, and then, with every mass set to 25 u, melted the middle of the stack at 5000 K, held it at 3200 K for 4.5 ps, cooled it to 1400 K in 9 ps and then to 100 K, and relaxed it. r²SCAN at 500 eV (PAW, Γ point, dipole correction) then relaxed it for up to 12 steps, towards 0.12 eV/Å. Atoms tagged 0 stayed where the potentials put them, and those tagged 2 moved as one body. The undoped stacks' and crystalline oxides' values were calculated beforehand in the DFT code, with the same PAW files. A threshold shift is the vacuum step of a blank, which is the same stack with a layer of HfO₂, less this stack's.", "check_against_measurements": "This method missed its check: for six elements, differences between mean shifts were 0.32 V off, where 0.25 was allowed and predicting no change gives 0.44. That supports a large change's direction, and not its size. The other quantities are unchecked. No measured shift was compared for In.", "limits": "There is no silicon channel, gate metal or fixed charge, and the layer was put at the interface by hand. The potentials have no explicit long-range electrostatics. PET-MAD's energies favour large dipoles more than r²SCAN's do, so it probably exaggerates differences between layers. The slab's free faces can set its gap. The melt's height is fixed by an assumed volume for each oxide, which the added thickness mostly repeats.", "note": "This is one small glass. Its step scatters from glass to glass by 0.6 to 1.2 V, depending on the layer, so only the mean of many is a prediction. A state's shares are as the DFT code divides it among the atoms, and another division would give other shares.", "zero_of_the_shifts": "The blank only adds HfO₂ to HfO₂, which should shift nothing, yet its vacuum step lies 0.26 ± 0.05 V from that of the stack with no layer, for an unknown cause. So the zero of these shifts is unsure by about that much, and those from the blank were mostly more negative than the measured ones. This layer's mean shift is negative from the blank and positive from the stack with no layer, so the calculation doesn't show which way it moves a threshold.", "threshold_shift_of_all_cells_V": {"mean": -0.026, "standard_error": 0.066, "cells": 124, "mean_from_the_stack_with_no_layer": 0.25}, "r2SCAN": {"vacuum_step_hafnia_less_silica_eV": -1.409, "slab_gap_eV": 2.967, "highest_filled_state_shares": {"O": 0.96, "Si": 0.0, "Hf": 0.04, "In": 0.0}, "lowest_empty_state_shares": {"O": 0.56, "Si": 0.05, "Hf": 0.04, "In": 0.35}, "threshold_shift_V": -0.286, "largest_force_left_eV_per_angstrom": 0.082, "dopants": {"In": {"effective_coordination_number": 4.54, "oxygen_bond_angstrom": 2.106, "share_of_its_oxygens_on_Si": 0.63, "share_of_its_oxygens_on_Hf": 0.56}}, "Si_O_Si_bridges": 38, "oxygens_on_one_Si": 20, "O_O_bonds": 0}, "structure_from_the_learned_potentials": {"cell_angstrom": [10.5, 10.5, 29.0], "elements": "O O O O O Si Si O O O O O O O Si O O Si O O O Si Si Si Si O O Si O O O Si O Si O O O O O O O Si O O O Si O Si O O Si Si O O Si O Si O O Si Si O O O Si O Si O O Si O Si O O O O Hf Hf O Hf Hf O O O O O O O O Hf O O Hf Hf O Hf O Hf Hf O O O Hf O Hf Hf O Hf O Hf O O O O Hf O Hf Hf O Hf O Hf O Hf O O O O O O O O O O O O O O O Hf Hf Hf O O In O O O O O O O O O In O In In O In In In In O", "tags": "00010000110000011110000101110100111110010010011010111110110100111001111021121221221111122221212221111121122211212212122211121112221211222121211211111111111111111111", "positions_angstrom": [[8.595, 2.858, 5.15], [7.49, 2.323, 7.461], [4.572, 2.184, 7.745], [6.701, 2.64, 13.557], [8.938, 7.068, 8.402], [7.246, 3.088, 6.052], [4.482, 1.883, 6.156], [7.182, 4.684, 6.334], [6.618, 0.25, 14.163], [4.406, 0.448, 9.603], [0.291, 10.341, 7.815], [3.583, 8.041, 5.698], [9.866, 8.601, 6.109], [5.073, 6.066, 6.263], [10.054, 2.414, 5.753], [10.478, 3.811, 11.349], [3.143, 6.712, 12.56], [4.128, 2.027, 9.309], [2.592, 2.315, 9.767], [5.875, 2.416, 5.472], [7.478, 7.368, 6.3], [3.532, 6.531, 6.302], [8.811, 2.454, 8.383], [4.746, 6.554, 12.732], [6.568, 6.095, 6.837], [8.98, 3.785, 9.235], [2.028, 9.994, 10.172], [3.497, 2.788, 13.57], [2.935, 6.519, 7.823], [3.319, 5.047, 9.954], [10.207, 0.818, 5.415], [3.209, 9.513, 6.286], [3.621, 3.795, 12.298], [0.792, 9.596, 11.133], [5.069, 0.985, 18.012], [4.368, 1.457, 13.229], [8.991, 1.154, 9.319], [2.65, 5.409, 5.489], [6.499, 6.269, 8.458], [5.046, 3.098, 10.184], [4.184, 0.282, 5.911], [2.167, 3.931, 6.03], [0.796, 5.431, 9.406], [8.343, 9.506, 7.927], [10.048, 2.59, 7.363], [7.785, 6.741, 9.504], [6.539, 2.761, 16.133], [9.527, 10.202, 8.825], [8.754, 5.816, 10.518], [0.786, 3.398, 5.326], [4.37, 4.366, 10.953], [10.273, 3.566, 16.631], [9.985, 9.457, 10.178], [4.22, 8.466, 10.182], [1.626, 7.164, 12.955], [2.064, 4.099, 7.664], [3.427, 9.625, 9.442], [3.962, 3.428, 15.0], [1.741, 9.798, 5.691], [9.946, 4.782, 10.076], [8.673, 8.107, 7.133], [3.147, 9.31, 7.888], [1.035, 8.191, 11.844], [5.542, 7.99, 12.75], [2.635, 8.846, 15.42], [3.262, 2.797, 5.625], [2.335, 5.307, 8.735], [7.351, 7.986, 10.362], [6.333, 0.584, 11.618], [5.984, 1.246, 13.021], [0.661, 0.383, 12.162], [0.245, 10.005, 6.225], [3.956, 2.728, 23.783], [5.158, 2.794, 20.155], [2.392, 8.066, 16.842], [1.515, 2.727, 23.844], [9.377, 0.912, 19.562], [2.664, 4.476, 23.418], [9.164, 7.976, 21.829], [1.441, 9.64, 17.9], [0.076, 6.226, 22.319], [9.205, 9.731, 23.779], [7.462, 4.088, 18.957], [5.163, 5.931, 20.0], [7.974, 5.027, 13.985], [5.01, 4.208, 17.911], [2.923, 2.679, 18.906], [9.204, 2.73, 23.782], [6.763, 2.728, 23.836], [2.663, 0.976, 23.417], [6.444, 0.979, 22.018], [8.144, 6.463, 19.198], [7.91, 4.478, 23.41], [3.863, 4.407, 19.653], [1.514, 9.724, 23.842], [0.077, 2.728, 22.313], [9.167, 0.984, 21.826], [7.973, 1.567, 15.176], [3.954, 1.043, 19.721], [7.303, 0.052, 16.657], [9.533, 2.378, 14.033], [10.097, 2.712, 20.08], [2.663, 7.975, 23.419], [2.633, 5.22, 18.105], [8.908, 9.339, 16.579], [5.325, 6.228, 22.309], [6.44, 4.479, 22.019], [7.911, 7.977, 23.411], [5.286, 9.951, 20.137], [6.398, 2.617, 18.138], [3.916, 0.979, 21.832], [10.221, 4.772, 15.514], [6.764, 6.229, 23.835], [3.957, 9.731, 23.789], [9.49, 7.912, 19.776], [3.915, 7.982, 21.832], [6.359, 6.07, 18.354], [7.913, 0.979, 23.409], [1.192, 0.977, 22.028], [0.079, 9.726, 22.312], [10.431, 6.118, 20.247], [9.238, 4.57, 19.694], [1.146, 2.716, 16.299], [5.326, 2.728, 22.31], [5.922, 7.953, 17.869], [10.362, 4.55, 17.964], [6.899, 5.502, 16.421], [1.19, 4.479, 22.032], [1.516, 6.226, 23.85], [3.959, 6.228, 23.786], [10.253, 9.781, 20.293], [6.764, 9.729, 23.837], [4.157, 9.134, 15.144], [2.443, 10.418, 19.277], [9.161, 4.484, 21.827], [3.912, 4.482, 21.829], [9.205, 6.227, 23.79], [7.485, 1.169, 19.15], [1.192, 7.972, 22.03], [6.334, 9.816, 18.44], [5.325, 9.729, 22.313], [6.255, 4.373, 14.815], [0.753, 8.013, 18.811], [6.441, 7.979, 22.02], [8.672, 6.268, 15.544], [1.839, 10.266, 15.813], [5.307, 5.563, 11.532], [1.911, 2.404, 13.457], [9.461, 0.054, 15.118], [9.028, 2.556, 16.764], [5.114, 5.865, 14.152], [8.279, 9.134, 18.653], [1.782, 8.089, 14.294], [7.807, 8.15, 15.288], [1.363, 2.179, 11.347], [0.6, 5.982, 13.189], [6.027, 8.786, 14.633], [1.081, 6.41, 17.523], [9.95, 7.494, 16.647], [3.026, 3.463, 16.926], [0.673, 1.107, 14.58], [9.895, 4.329, 13.368], [5.922, 9.198, 10.994], [10.222, 0.148, 17.783]]}, "structure_after_r2SCAN": {"cell_angstrom": [10.5, 10.5, 29.0], "elements": "O O O O O Si Si O O O O O O O Si O O Si O O O Si Si Si Si O O Si O O O Si O Si O O O O O O O Si O O O Si O Si O O Si Si O O Si O Si O O Si Si O O O Si O Si O O Si O Si O O O O Hf Hf O Hf Hf O O O O O O O O Hf O O Hf Hf O Hf O Hf Hf O O O Hf O Hf Hf O Hf O Hf O O O O Hf O Hf Hf O Hf O Hf O Hf O O O O O O O O O O O O O O O Hf Hf Hf O O In O O O O O O O O O In O In In O In In In In O", "tags": "00010000110000011110000101110100111110010010011010111110110100111001111021121221221111122221212221111121122211212212122211121112221211222121211211111111111111111111", "positions_angstrom": [[8.595, 2.858, 5.15], [7.49, 2.323, 7.461], [4.572, 2.184, 7.745], [6.777, 2.596, 13.456], [8.938, 7.068, 8.402], [7.246, 3.088, 6.052], [4.482, 1.883, 6.156], [7.182, 4.684, 6.334], [6.687, 0.196, 14.051], [4.422, 0.431, 9.601], [0.291, 10.341, 7.815], [3.583, 8.041, 5.698], [9.866, 8.601, 6.109], [5.073, 6.066, 6.263], [10.054, 2.414, 5.753], [10.505, 3.762, 11.284], [3.211, 6.672, 12.492], [4.142, 2.01, 9.301], [2.608, 2.301, 9.749], [5.875, 2.416, 5.472], [7.478, 7.368, 6.3], [3.532, 6.531, 6.302], [8.811, 2.454, 8.383], [4.814, 6.527, 12.672], [6.568, 6.095, 6.837], [8.971, 3.802, 9.207], [2.039, 9.988, 10.168], [3.573, 2.729, 13.48], [2.935, 6.519, 7.823], [3.329, 5.024, 9.938], [10.207, 0.818, 5.415], [3.209, 9.513, 6.286], [3.706, 3.792, 12.27], [0.804, 9.543, 11.114], [5.184, 0.874, 17.909], [4.445, 1.41, 13.108], [9.011, 1.159, 9.323], [2.65, 5.409, 5.489], [6.499, 6.269, 8.458], [5.076, 3.083, 10.146], [4.184, 0.282, 5.911], [2.167, 3.931, 6.03], [0.802, 5.444, 9.399], [8.343, 9.506, 7.927], [10.048, 2.59, 7.363], [7.792, 6.722, 9.503], [6.66, 2.684, 16.033], [9.527, 10.202, 8.825], [8.771, 5.804, 10.516], [0.786, 3.398, 5.326], [4.414, 4.358, 10.91], [10.359, 3.463, 16.542], [9.994, 9.439, 10.162], [4.224, 8.448, 10.166], [1.694, 7.108, 12.885], [2.064, 4.099, 7.664], [3.436, 9.616, 9.437], [4.053, 3.344, 14.917], [1.741, 9.798, 5.691], [9.956, 4.773, 10.054], [8.673, 8.107, 7.133], [3.147, 9.31, 7.888], [1.069, 8.117, 11.774], [5.595, 7.966, 12.702], [2.727, 8.784, 15.335], [3.262, 2.797, 5.625], [2.335, 5.307, 8.735], [7.371, 7.972, 10.356], [6.426, 0.572, 11.51], [6.064, 1.211, 12.917], [0.674, 0.314, 12.158], [0.245, 10.005, 6.225], [4.058, 2.607, 23.679], [5.263, 2.681, 20.052], [2.504, 7.967, 16.738], [1.616, 2.606, 23.74], [9.488, 0.805, 19.465], [2.766, 4.356, 23.314], [9.266, 7.855, 21.725], [1.556, 9.53, 17.825], [0.177, 6.105, 22.215], [9.306, 9.611, 23.675], [7.566, 3.979, 18.865], [5.27, 5.811, 19.903], [8.038, 4.962, 13.883], [5.113, 4.098, 17.815], [3.039, 2.559, 18.804], [9.306, 2.61, 23.678], [6.864, 2.608, 23.732], [2.764, 0.855, 23.313], [6.545, 0.858, 21.914], [8.253, 6.348, 19.086], [8.012, 4.357, 23.306], [3.961, 4.304, 19.555], [1.616, 9.604, 23.738], [0.179, 2.607, 22.209], [9.268, 0.864, 21.722], [8.064, 1.478, 15.073], [4.074, 0.928, 19.62], [7.39, -0.068, 16.526], [9.617, 2.304, 13.954], [10.21, 2.599, 19.98], [2.765, 7.854, 23.315], [2.731, 5.104, 18.0], [9.025, 9.25, 16.49], [5.427, 6.108, 22.205], [6.541, 4.358, 21.915], [8.012, 7.857, 23.307], [5.413, 9.842, 20.032], [6.506, 2.517, 18.04], [4.018, 0.858, 21.728], [10.283, 4.668, 15.43], [6.865, 6.108, 23.731], [4.058, 9.61, 23.685], [9.594, 7.799, 19.674], [4.016, 7.862, 21.728], [6.467, 5.959, 18.256], [8.015, 0.858, 23.305], [1.294, 0.857, 21.924], [0.18, 9.605, 22.208], [10.529, 6.004, 20.15], [9.342, 4.457, 19.592], [1.237, 2.622, 16.201], [5.428, 2.607, 22.206], [6.035, 7.842, 17.758], [10.474, 4.445, 17.874], [6.999, 5.406, 16.334], [1.292, 4.358, 21.928], [1.618, 6.105, 23.746], [4.061, 6.108, 23.682], [10.358, 9.665, 20.188], [6.866, 9.608, 23.733], [4.24, 9.114, 15.063], [2.566, 10.294, 19.199], [9.263, 4.363, 21.723], [4.014, 4.362, 21.725], [9.306, 6.107, 23.686], [7.607, 1.055, 19.027], [1.293, 7.852, 21.926], [6.44, 9.708, 18.326], [5.427, 9.608, 22.209], [6.331, 4.304, 14.72], [0.857, 7.896, 18.712], [6.543, 7.859, 21.916], [8.757, 6.194, 15.442], [1.933, 10.192, 15.759], [5.371, 5.553, 11.455], [1.993, 2.331, 13.372], [9.561, -0.028, 15.032], [9.13, 2.438, 16.696], [5.19, 5.814, 14.081], [8.384, 9.03, 18.548], [1.86, 8.058, 14.203], [7.907, 8.071, 15.197], [1.351, 2.098, 11.292], [0.692, 5.906, 13.137], [6.122, 8.736, 14.593], [1.192, 6.311, 17.414], [10.061, 7.402, 16.534], [3.121, 3.338, 16.838], [0.764, 1.034, 14.514], [9.952, 4.263, 13.294], [5.936, 9.189, 10.952], [10.34, 0.029, 17.691]]}, "run_times": ["melt and quench of 2 cells with the learned potential PET-MAD, 64 runs (164 atoms): 2,241 to 4,167 s each on 4 vCPUs (AMD EPYC, Intel Xeon).", "r²SCAN relaxation, 127 runs (164 atoms): 98 to 1,196 s each on 16 vCPUs (AMD EPYC, Intel Xeon).", "HSE06 single point, 4 runs (164 atoms): 420 to 508 s each on 16 vCPUs (AMD EPYC)."]}